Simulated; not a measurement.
{"formula": "Tl3Cr2O8", "space_group": "R-3m", "property": "band gap", "method": {"name": "HSE06, without phonons or spin–orbit coupling, but for the values that name the coupling", "program": "dft", "known_error": "We have no test on such magnets, and in our tests on 44 magnetic insulators of 3d metals HSE06 missed the measured gap by 0.7 eV on average."}, "notes": ["Whether the gap is direct is judged in the zone of the magnetic cell, which is twice as large as the crystal's primitive cell and folds its bands.", "That is with the moments along c, and is only an estimate, since a magnet's band edges may be other states in the two methods.", "The remaining notes are on the crystal's structure and ground state.", "r²SCAN+rVV10 can choose the wrong magnetic order, or give one to a crystal that really has none."], "structure": {"cell": {"a": 5.704, "c": 21.128}, "sites": [["Tl", "3a", 0, 0, 0], ["Tl", "6c", 0, 0, 0.1977], ["Cr", "6c", 0, 0, 0.3943], ["O", "6c", 0, 0, 0.3181], ["O", "18h", 0.159, 0.841, 0.5803]], "relaxed_in": "r²SCAN+rVV10", "starting_structure": "a calculated one from the Alexandria database"}, "values": {"band_gap_eV": 0.76, "gap_type": "indirect", "least_direct_gap_eV": 0.91, "band_gap_with_spin_orbit_eV": 0.76, "sizes_of_the_largest_moments_within_atomic_spheres_μB": {"Tl": 0.22}}, "ground_state": {"method": "r²SCAN+rVV10", "program": "dft", "energy_above_hull_meV_per_atom": 28, "band_gap_eV": 0.18, "band_gap_with_spin_orbit_eV": 0.18, "magnetic_order": "antiferromagnetic"}, "notes_on_the_results": {"notes": ["Spin–orbit coupling doesn't change the gap in r²SCAN+rVV10 on this structure, and so is taken not to change HSE06's.", "The coupling changes the ground state's gap by at most a third, and on average narrows its direct gaps by under a third of the least one, so the bands are taken not to be inverted by it."]}, "run_times": {"this_property": ["HSE06 single point with band energies, 2 runs (26 atoms, 24 k-points, spin-polarised): 92 s (bands at 5 k-points) and 2.2 min (bands at 9 k-points) on 16 vCPUs (Intel Xeon).", "PBEsol+U single point (26 atoms, 9 k-points, spin-polarised): 15 s on 4 vCPUs (Intel Xeon).", "HSE06 single point (26 atoms, 24 k-points, spin-polarised): 46 s on 16 vCPUs (Intel Xeon).", "Together these used 73 vCPU-minutes."]}}